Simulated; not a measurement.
{"formula": "BiSnTaO6", "space_group": "P-31c", "property": "Bader charges", "method": {"name": "r²SCAN, with Bader's analysis of the density", "program": "our DFT code", "known_error": "In our tests on over 100 crystals, our DFT code's and VASP's mean charges of an element differed by 0.01 e in the median, and by about 0.3 e at most, in perchlorates, where our DFT code's match a calculation with all the electrons."}, "notes": ["A Bader charge is not an oxidation state: in a salt it's usually smaller, and in an alloy it also counts how the atoms share the space.", "Our own script averages the atoms' charges, and gives any maximum of the density on a bond between two like atoms of a non-metal or metalloid to those atoms.", "The values leave out spin–orbit coupling.", "The remaining notes are on the crystal's structure and ground state.", "With spin–orbit coupling a gap in r²SCAN is usually too narrow, so it needn't be nearer the real one than the gap without."], "values": {"mean_charges_e": {"Bi": 2.1, "Sn": 2.58, "Ta": 3.02, "O": -1.28}, "mean_basin_volumes_Å3": {"Bi": 18.1, "Sn": 9.9, "Ta": 9.0, "O": 14.3}}, "structure": {"cell": {"a": 5.369, "c": 9.865}, "sites": [["Bi", "2b", 0, 0, 0], ["Sn", "2c", "1/3", "2/3", 0.25], ["Ta", "2d", "2/3", "1/3", 0.25], ["O", "12i", 0.0097, 0.3707, 0.6392]], "relaxed_in": "r²SCAN", "starting_structure": "a calculated one from the Alexandria database"}, "ground_state": {"method": "r²SCAN", "program": "our DFT code", "energy_above_hull_meV_per_atom": 87, "magnetic_order": "none"}, "notes_on_the_results": {"notes": ["The remaining notes are on the crystal's structure and ground state.", "Without spin–orbit coupling, a wide gap in r²SCAN of an oxide of Bi is typically within about 10% of the measured edge of absorption."]}, "run_times": {"this_property": ["Our DFT code, r²SCAN single point with Bader charges (18 atoms, 196 k-points): 20 s on 4 vCPUs (AMD EPYC)."]}}